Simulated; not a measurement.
{"formula": "K2NbBr4Cl2", "space_group": "C2/m", "property": "effective masses", "method": {"name": "r²SCAN+rVV10 without spin–orbit coupling or phonons, as the bare bands' conductivity masses, averaged over each edge's carriers at 300 K", "program": "The DFT code and BoltzTraP2 26.3.1", "known_error": "We have no test on magnets or on bands as narrow as its holes', whose masses depend strongly on the functional, and whose real carriers often hop as small polarons."}, "notes": ["A carrier's mass is the harmonic mean over directions.", "The distance to the next band is the least at one k-point, among the states within 0.1 eV of the edge.", "The masses are averaged over magnetic domains.", "The moments are held in their order, which a real crystal may have lost at 300 K. Another order, even of nearly the same energy, can halve or double a heavy mass.", "Values are capped at 50 mₑ. A heavier mass is only rough, and the interpolation's noise can make it far too light.", "The remaining notes are on the crystal's structure and ground state.", "Without a U, the gap in r²SCAN+rVV10 of a compound with moments on an open d shell can be several times too narrow.", "r²SCAN+rVV10 can choose the wrong magnetic order, or give one to a crystal that really has none."], "caution": "Some of these results are doubtful; see the notes after them.", "structure": {"cell": {"a": 12.067, "b": 7.49, "c": 7.571, "beta": 129.49}, "sites": [["K", "4i", 0.2495, 0, 0.7725], ["Nb", "2a", 0, 0, 0], ["Br", "8j", 0.032, 0.2446, 0.2735], ["Cl", "4i", 0.2508, 0, 0.2016]], "relaxed_in": "r²SCAN+rVV10", "starting_structure": "a calculated one, made by putting other elements into a structure from the Materials Project or the Crystallography Open Database and relaxing it with the learned potential PET-OMat"}, "values": {"electron_mass_mₑ": 2.1, "electron_masses_by_direction_mₑ": {"at 19° from a": 1.6, "along b": 2.4, "at 19° from the normal to the ab plane": 2.4}, "electron_density_of_states_mass_mₑ": 3.0, "effective_density_of_conduction_states_at_300_K_per_cm3": 1.3e+20, "distance_to_the_next_conduction_band_of_its_spin_eV": 0.04, "hole_mass_mₑ": 21, "hole_masses_by_direction_mₑ": {"along b": 10, "at 7° from c": 25, "at 7° from the normal to the bc plane": "over 50"}, "hole_density_of_states_mass_mₑ": 13, "effective_density_of_valence_states_at_300_K_per_cm3": 1.2e+21, "distance_to_the_next_valence_band_of_its_spin_eV": 1.54}, "ground_state": {"method": "r²SCAN+rVV10", "program": "dft", "energy_above_hull_meV_per_atom": 0, "magnetic_order": "antiferromagnetic"}, "notes_on_the_results": {"notes": ["Holes: 10.1 mₑ along b, 25.4 at 7° from c and 180 at 7° from the normal to the bc plane, with a harmonic mean of 20.9. Their density-of-states mass, with all bands and valleys, is 13.4 mₑ. At the edge's own wavevector, the next band of its spin lies 1.88 eV lower. Among the states within 0.1 eV of the edge, that vertical distance falls to about 1.54 eV.", "The gap of these bands, 0.55 eV, is well under HSE06's, 1.65, so their edges may be other states than the real ones, or have other shapes.", "The magnetic cell is twice as large as the crystal's primitive cell. That folds the bands, so the next band can be the same one, brought from another wavevector."]}, "run_times": {"this_property": ["r²SCAN+rVV10 single point with band energies, 6 runs (18 atoms, 72 k-points, spin-polarised): from 14 s (bands at 1 k-point) to 2.9 min (bands at 320 k-points) on 16 vCPUs (Intel Xeon), summing to 9.0 min.", "BoltzTraP2, band interpolation and Boltzmann transport (18 atoms, 8 bands, 574 irreducible k-points): 6 s on 4 vCPUs (AMD EPYC).", "Together these used 2.4 vCPU-hours."]}}